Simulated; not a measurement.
{"formula": "Nb2Au", "space_group": "Fmmm", "property": "optical response and colour of a metal", "method": {"name": "r²SCAN", "program": "dft", "known_error": "In our tests on 21 metals, its reflectance near 633 nm missed the measured one by 4 percentage points in the median, but by 19 to 28 in copper, TiN and AuAl₂, and in an earlier test by 38 in VN."}, "notes": ["The spectrum is that of independent particles, without local fields or spin–orbit coupling. The free electrons' damping isn't calculated, but taken as 0.1 eV. The transitions between bands are smeared by 0.1 eV, and their lifetimes, which would smooth peaks and dips, are left out.", "A reflectance is a flat surface's at normal incidence, and the colour is that of its mirror reflection in daylight. They and ε are means over polarisations. The film is free-standing and has that mean ε, and the sunlight is AM1.5G. The sphere is far smaller than the wavelength, and a value for a range is a mean over photon energy.", "r²SCAN puts the filled d bands of Au too high, so any transitions from them begin too low, in a true metal by some tenths of an eV.", "The lowest plasmon is taken as the first energy at which ε₁ rises through zero with an ε₂ under 2, or under 5 if that zero is sharp. The strongest peak of energy loss can lie far higher. Over 8 eV ε₁ often grazes zero, so the plasmon can be many eV wide, and another zero could have counted. Its energy hasn't been tested against measurement."], "structure": {"cell": {"a": 3.607, "b": 4.295, "c": 13.634}, "sites": [["Nb", "8i", 0, 0, 0.3335], ["Au", "4a", 0, 0, 0]], "relaxed_in": "r²SCAN", "starting_structure": "a calculated one from the Alexandria database"}, "values": {"unscreened_plasma_energy_of_free_electrons_eV": 5.7, "least_unscreened_plasma_energy_over_polarisations_eV": 4.5, "polarisation_of_plasmon_and_onset": "along a", "lowest_plasmon_eV": 12.55, "interband_onset_eV": null, "reflectance_percent": {"450 nm": 58, "550 nm": 59, "633 nm": 64, "650 nm": 64}, "permittivity_at_633_nm": {"ε1": -6.8, "ε2": 27}, "interband_ε2": {"0.5 eV": 48, "0.75 eV": 51, "1 eV": 56, "1.25 eV": 44, "1.5 eV": 34, "2 eV": 26, "3 eV": 16, "5 eV": 12}, "plasmonic_quality_−ε1/ε2_at_633_nm": 0.25, "colour_CIELAB": {"L*": 82, "a*": 2, "b*": 2, "C*": 3}, "sunlight_absorbed_by_an_opaque_piece_percent": 35, "daylight_through_a_10_nm_film_percent": 18, "width_of_hyperbolic_range_eV": 0.0, "absorption_of_a_small_sphere_in_water_um2_per_um3": {"400 to 700 nm": 13, "700 to 1350 nm": 3.5}, "mean_interband_ε2_from_800_to_2500_nm": 47}, "ground_state": {"method": "r²SCAN", "program": "dft", "energy_above_hull_meV_per_atom": 8, "magnetic_order": "none"}, "notes_on_the_results": {"notes": ["The free electrons' plasma energy is 5.70 eV (6.2 along a, 6.2 along b and 4.5 along c). The plasmon is given for light polarised along a, where the crystal conducts best. That polarisation's ε₁ first rises through zero at 3.49 eV, but with an ε₂ of 16 that is too damped to count as a plasmon. The lowest zero that is sharp, or has little loss, is the plasmon at 12.55 eV.", "Up to 8 eV, the mean ε₂ of the transitions between bands has a local peak of 55 at 1.0 eV. For light polarised along a, the ε₂ of the transitions between bands is already over 1 at 0.3 eV, the lowest energy that is looked at, so no onset is given. A clear window, in which it stays under 1 just above the plasmon, is looked for only where the plasmon lies under 5 eV.", "At 633 nm, depending on the polarisation, it reflects 63% along a, 67% along b and 62% along c, a contrast of 5 points.", "The absorption of a small sphere of it in water has no strong, clear peak between 0.5 and 5 eV, but rises to 39 μm² per μm³ by 5 eV. The sphere's plasmon needs ε₁ near −3.5 and a small ε₂.", "From 0.68 eV to 1.71 eV, ε₁ is negative for one polarisation and positive for another, and that is the widest of several such stretches. But to count as hyperbolic it has to be larger in size than ε₂ in both, and no such range is 0.05 eV wide. Within that stretch it comes nearest at 1.40 eV, where ε is −17 + 35i along a, −22 + 38i along b and 6.6 + 36i along c."]}, "run_times": {"this_property": ["r²SCAN single point with independent-particle optics (3 atoms, 1,125 k-points, 27 empty bands): 3.6 min on 4 vCPUs (AMD EPYC)."]}}